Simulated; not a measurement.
{"material": "amorphous SiO₂/largely crystalline HfO₂ with an oxide layer of 75% Rb and 25% Mg", "family": "dipole layers between amorphous silica and largely crystalline hafnia", "design": {"dopant": "Rb", "codopant": "Mg", "share": 25}, "added_cations_1e14_per_cm2": {"Mg": 1.81, "Rb": 5.44}, "method": "Learned potentials made this structure. NEP89 quenched the two films, and PET-MAD relaxed them, and then, with every mass set to 25 u, melted the middle of the stack at 5000 K, held it at 3200 K for 4.5 ps, cooled it to 1400 K in 9 ps and then to 100 K, and relaxed it. r²SCAN at 500 eV (PAW, Γ point, dipole correction) then relaxed it for up to 12 steps, towards 0.12 eV/Å. Atoms tagged 0 stayed where the potentials put them, and those tagged 2 moved as one body. The undoped stacks' and crystalline oxides' values were calculated beforehand in the DFT code, with the same PAW files. A threshold shift is the vacuum step of a blank, which is the same stack with a layer of HfO₂, less this stack's.", "check_against_measurements": "This method missed its check: for six elements, differences between mean shifts were 0.32 V off, where 0.25 was allowed and predicting no change gives 0.44. That supports a large change's direction, and not its size. The other quantities are unchecked. No measured shift was compared for Rb.", "limits": "There is no silicon channel, gate metal or fixed charge, and the layer was put at the interface by hand. The potentials have no explicit long-range electrostatics. PET-MAD's energies favour large dipoles more than r²SCAN's do, so it probably exaggerates differences between layers. The slab's free faces can set its gap. The melt's height is fixed by an assumed volume for each oxide, which the added thickness mostly repeats.", "note": "This is one small glass. Its step scatters from glass to glass by 0.6 to 1.2 V, depending on the layer, so only the mean of many is a prediction. A state's shares are as the DFT code divides it among the atoms, and another division would give other shares.", "zero_of_the_shifts": "The blank only adds HfO₂ to HfO₂, which should shift nothing, yet its vacuum step lies 0.26 ± 0.05 V from that of the stack with no layer, for an unknown cause. So the zero of these shifts is unsure by about that much, and those from the blank were mostly more negative than the measured ones.", "threshold_shift_of_all_cells_V": {"mean": -1.719, "standard_error": 0.12, "cells": 122, "mean_from_the_stack_with_no_layer": -1.463}, "r2SCAN": {"vacuum_step_hafnia_less_silica_eV": 0.682, "slab_gap_eV": 3.22, "highest_filled_state_shares": {"O": 0.94, "Si": 0.02, "Hf": 0.03, "Mg": 0.01, "Rb": 0.01}, "lowest_empty_state_shares": {"O": 0.61, "Si": 0.37, "Hf": 0.0, "Mg": 0.0, "Rb": 0.02}, "threshold_shift_V": -1.648, "largest_force_left_eV_per_angstrom": 0.119, "dopants": {"Mg": {"effective_coordination_number": 4.13, "oxygen_bond_angstrom": 2.047, "share_of_its_oxygens_on_Si": 0.5, "share_of_its_oxygens_on_Hf": 0.5}, "Rb": {"effective_coordination_number": 5.66, "oxygen_bond_angstrom": 2.924, "share_of_its_oxygens_on_Si": 0.57, "share_of_its_oxygens_on_Hf": 0.46}}, "Si_O_Si_bridges": 45, "oxygens_on_one_Si": 6, "O_O_bonds": 0}, "HSE06_on_that_structure": {"vacuum_step_hafnia_less_silica_eV": 0.574, "slab_gap_eV": 4.198}, "structure_from_the_learned_potentials": {"cell_angstrom": [10.5, 10.5, 29.0], "elements": "O Si Si Si O O O Si O O O O O O O Si O O Si Si O O Si O O Si O O Si O Si O Si O Si O O O Si O O O O O Si Si O O O Si O O O O Si O O Si O O O O O Si O Si O Si Si Si O O O O Hf O O O Hf Hf O Hf O Hf Hf O O Hf O O O O Hf O O O O Hf Hf O O O Hf O O Hf O O O O Hf O Hf Hf O O Hf Hf Hf O O O O O O O O O Hf O O Hf Hf Hf Hf O O O O Hf O O O O Mg O Rb O Rb Rb O O Rb Rb Mg Rb O", "tags": "0001010110010101001110110111000101111000000100001001010101111010110001011212121111122222121211121222222211212221121212112122121111212212112221111111111111111", "positions_angstrom": [[7.743, 0.365, 5.58], [9.655, 6.299, 8.199], [7.18, 1.645, 6.455], [8.738, 6.518, 11.261], [1.966, 5.513, 5.782], [1.032, 2.891, 10.816], [10.245, 7.582, 7.414], [2.339, 9.358, 10.359], [2.254, 0.492, 10.73], [6.762, 8.245, 5.386], [7.498, 1.3, 8.033], [10.01, 0.891, 10.989], [8.402, 5.485, 7.548], [6.018, 8.459, 11.533], [0.429, 5.288, 8.121], [9.319, 0.641, 12.551], [3.124, 0.401, 6.807], [3.268, 7.054, 7.545], [1.172, 9.1, 12.873], [2.148, 4.071, 11.117], [7.324, 5.761, 11.316], [9.973, 4.476, 5.829], [6.257, 5.372, 12.591], [4.852, 6.223, 12.126], [5.882, 6.712, 7.373], [0.807, 6.057, 12.765], [8.616, 8.102, 11.529], [7.354, 10.091, 10.077], [1.796, 0.036, 7.677], [5.55, 1.588, 6.256], [4.544, 6.226, 8.131], [2.962, 4.038, 9.741], [3.195, 3.532, 8.223], [9.322, 6.451, 9.753], [2.838, 4.202, 14.05], [2.484, 2.802, 14.796], [1.55, 5.566, 11.387], [1.057, 1.199, 8.571], [6.973, 10.341, 8.582], [4.412, 6.795, 5.246], [4.245, 4.676, 7.749], [9.366, 8.758, 5.394], [4.045, 2.17, 8.332], [6.248, 3.763, 12.637], [7.913, 9.271, 5.975], [8.308, 4.665, 6.151], [7.144, 5.593, 5.348], [2.264, 9.379, 8.722], [3.034, 3.75, 12.437], [2.872, 6.86, 5.967], [5.365, 10.351, 8.224], [4.865, 6.641, 9.643], [7.734, 9.245, 7.624], [2.526, 9.624, 13.442], [6.051, 6.814, 5.761], [8.903, 1.964, 13.333], [7.751, 3.126, 6.125], [7.444, 9.187, 11.425], [10.385, 10.101, 13.241], [1.089, 8.801, 11.212], [0.849, 7.546, 13.397], [1.903, 3.441, 7.211], [9.727, 5.827, 12.368], [0.908, 4.65, 6.688], [3.634, 8.534, 10.854], [4.821, 7.432, 11.051], [0.64, 10.018, 6.706], [0.274, 8.526, 6.214], [4.538, 0.976, 7.374], [0.927, 1.354, 10.26], [1.712, 7.989, 5.576], [7.854, 10.334, 12.472], [0.637, 5.337, 17.865], [2.113, 5.793, 21.932], [10.003, 2.262, 19.493], [10.086, 2.298, 21.726], [8.335, 9.129, 18.424], [2.114, 9.294, 21.935], [4.733, 2.411, 19.609], [4.761, 5.603, 19.592], [6.115, 2.151, 18.069], [10.027, 5.722, 19.45], [4.079, 4.797, 14.881], [3.58, 9.292, 23.333], [6.244, 0.549, 22.231], [7.359, 2.3, 21.933], [4.832, 5.798, 21.748], [6.244, 7.547, 22.231], [0.834, 0.48, 20.086], [4.875, 0.546, 23.705], [3.016, 9.011, 18.697], [7.69, 4.049, 23.749], [10.046, 9.378, 19.533], [6.102, 3.985, 20.049], [0.785, 4.03, 20.121], [7.357, 9.299, 21.936], [3.107, 0.569, 16.56], [3.58, 2.292, 23.333], [8.836, 2.298, 23.313], [10.129, 7.548, 23.68], [7.688, 0.55, 23.748], [10.085, 5.797, 21.726], [3.578, 5.792, 23.33], [4.831, 9.298, 21.75], [6.015, 5.506, 17.99], [2.086, 0.313, 18.284], [2.432, 7.542, 23.749], [8.654, 1.983, 17.857], [2.432, 4.043, 23.748], [4.875, 7.544, 23.706], [1.0, 0.543, 22.214], [6.531, 7.406, 16.237], [2.145, 4.16, 18.558], [1.0, 4.042, 22.211], [3.504, 3.975, 20.114], [2.431, 0.542, 23.754], [7.309, 3.804, 18.005], [8.836, 5.796, 23.313], [3.996, 2.202, 15.977], [5.541, 1.747, 14.908], [10.13, 4.044, 23.682], [8.835, 3.979, 19.394], [10.127, 0.547, 23.681], [4.875, 4.046, 23.707], [5.669, 7.537, 19.893], [4.832, 2.299, 21.75], [3.566, 0.788, 19.644], [6.058, 0.604, 20.141], [4.634, 9.472, 19.615], [0.356, 7.555, 20.016], [2.114, 2.291, 21.935], [6.928, 7.597, 18.066], [0.999, 7.544, 22.211], [8.835, 9.297, 23.313], [7.385, 0.494, 18.575], [7.358, 5.798, 21.934], [6.783, 6.015, 13.93], [8.817, 0.595, 19.972], [7.69, 7.547, 23.748], [6.244, 4.048, 22.232], [10.085, 9.297, 21.726], [3.752, 3.091, 17.773], [1.108, 2.274, 18.182], [5.876, 9.551, 18.049], [5.914, 5.595, 15.64], [8.534, 6.439, 18.382], [8.189, 3.169, 10.549], [1.438, 5.132, 13.96], [9.117, 6.291, 15.426], [2.009, 7.498, 16.627], [3.238, 5.882, 18.43], [0.473, 9.743, 17.809], [5.005, 9.28, 14.942], [4.508, 1.306, 12.287], [7.054, 2.882, 14.288], [0.102, 1.46, 15.594], [7.275, 4.031, 16.026]]}, "structure_after_r2SCAN": {"cell_angstrom": [10.5, 10.5, 29.0], "elements": "O Si Si Si O O O Si O O O O O O O Si O O Si Si O O Si O O Si O O Si O Si O Si O Si O O O Si O O O O O Si Si O O O Si O O O O Si O O Si O O O O O Si O Si O Si Si Si O O O O Hf O O O Hf Hf O Hf O Hf Hf O O Hf O O O O Hf O O O O Hf Hf O O O Hf O O Hf O O O O Hf O Hf Hf O O Hf Hf Hf O O O O O O O O O Hf O O Hf Hf Hf Hf O O O O Hf O O O O Mg O Rb O Rb Rb O O Rb Rb Mg Rb O", "tags": "0001010110010101001110110111000101111000000100001001010101111010110001011212121111122222121211121222222211212221121212112122121111212212112221111111111111111", "positions_angstrom": [[7.743, 0.365, 5.58], [9.655, 6.299, 8.199], [7.18, 1.645, 6.455], [8.606, 6.446, 11.205], [1.966, 5.513, 5.782], [0.941, 2.86, 10.761], [10.245, 7.582, 7.414], [2.239, 9.319, 10.364], [2.156, 0.445, 10.747], [6.762, 8.245, 5.386], [7.498, 1.3, 8.033], [9.916, 0.838, 10.898], [8.402, 5.485, 7.548], [5.879, 8.474, 11.544], [0.429, 5.288, 8.121], [9.21, 0.606, 12.453], [3.124, 0.401, 6.807], [3.268, 7.054, 7.545], [0.989, 8.999, 12.781], [2.049, 4.038, 11.073], [7.191, 5.693, 11.13], [9.973, 4.476, 5.829], [6.152, 5.253, 12.423], [4.765, 6.163, 12.062], [5.882, 6.712, 7.373], [0.636, 5.948, 12.688], [8.462, 8.01, 11.563], [7.312, 10.011, 10.063], [1.796, 0.036, 7.677], [5.55, 1.588, 6.256], [4.544, 6.226, 8.131], [2.911, 4.023, 9.723], [3.195, 3.532, 8.223], [9.286, 6.488, 9.731], [2.75, 4.192, 13.983], [2.545, 2.805, 14.78], [1.418, 5.52, 11.311], [1.057, 1.199, 8.571], [6.973, 10.341, 8.582], [4.412, 6.795, 5.246], [4.245, 4.676, 7.749], [9.366, 8.758, 5.394], [4.045, 2.17, 8.332], [6.099, 3.647, 12.392], [7.913, 9.271, 5.975], [8.308, 4.665, 6.151], [7.144, 5.593, 5.348], [2.264, 9.379, 8.722], [2.927, 3.702, 12.378], [2.872, 6.86, 5.967], [5.365, 10.351, 8.224], [4.854, 6.657, 9.622], [7.734, 9.245, 7.624], [2.362, 9.481, 13.325], [6.051, 6.814, 5.761], [8.812, 1.97, 13.161], [7.751, 3.126, 6.125], [7.336, 9.134, 11.436], [10.248, 10.048, 13.146], [0.929, 8.75, 11.108], [0.622, 7.453, 13.277], [1.903, 3.441, 7.211], [9.568, 5.674, 12.271], [0.908, 4.65, 6.688], [3.497, 8.445, 10.851], [4.726, 7.407, 11.045], [0.64, 10.018, 6.706], [0.274, 8.526, 6.214], [4.538, 0.976, 7.374], [0.855, 1.317, 10.244], [1.712, 7.989, 5.576], [7.746, 10.304, 12.444], [0.271, 5.162, 17.559], [1.751, 5.613, 21.624], [9.653, 2.087, 19.206], [9.724, 2.117, 21.417], [7.992, 8.964, 18.128], [1.752, 9.113, 21.627], [4.344, 2.238, 19.332], [4.406, 5.428, 19.286], [5.667, 1.939, 17.642], [9.687, 5.558, 19.17], [3.914, 5.037, 14.642], [3.218, 9.112, 23.024], [5.882, 0.369, 21.922], [6.998, 2.12, 21.625], [4.47, 5.618, 21.44], [5.882, 7.367, 21.923], [0.486, 0.293, 19.771], [4.513, 0.366, 23.397], [2.672, 8.83, 18.406], [7.328, 3.869, 23.441], [9.71, 9.198, 19.221], [5.755, 3.774, 19.692], [0.421, 3.858, 19.819], [6.995, 9.118, 21.628], [2.911, 0.387, 16.341], [3.218, 2.111, 23.024], [8.475, 2.117, 23.005], [9.767, 7.367, 23.372], [7.326, 0.37, 23.44], [9.723, 5.616, 21.417], [3.217, 5.612, 23.022], [4.47, 9.117, 21.441], [5.674, 5.372, 17.678], [1.748, 0.125, 18.002], [2.07, 7.361, 23.441], [8.26, 1.836, 17.582], [2.07, 3.862, 23.44], [4.513, 7.363, 23.398], [0.638, 0.362, 21.905], [6.324, 7.31, 15.949], [1.791, 4.005, 18.285], [0.638, 3.862, 21.902], [3.138, 3.81, 19.859], [2.069, 0.362, 23.445], [6.959, 3.621, 17.766], [8.475, 5.616, 23.005], [3.994, 1.935, 15.93], [5.441, 1.597, 14.667], [9.768, 3.864, 23.373], [8.487, 3.809, 19.111], [9.765, 0.367, 23.373], [4.513, 3.866, 23.399], [5.303, 7.362, 19.595], [4.471, 2.119, 21.442], [3.208, 0.603, 19.369], [5.714, 0.452, 19.816], [4.284, 9.297, 19.322], [0.022, 7.384, 19.708], [1.752, 2.111, 21.627], [6.59, 7.444, 17.798], [0.637, 7.363, 21.903], [8.474, 9.116, 23.005], [7.037, 0.305, 18.269], [6.997, 5.617, 21.626], [6.777, 5.803, 13.751], [8.473, 0.416, 19.654], [7.328, 7.367, 23.439], [5.882, 3.868, 21.923], [9.723, 9.117, 21.417], [3.416, 2.982, 17.548], [0.769, 2.098, 17.907], [5.522, 9.376, 17.747], [5.731, 5.506, 15.423], [8.185, 6.292, 18.155], [8.128, 3.131, 10.477], [1.258, 5.01, 13.868], [8.965, 6.185, 15.355], [1.786, 7.325, 16.308], [2.875, 5.73, 18.167], [0.142, 9.564, 17.493], [4.767, 9.106, 14.709], [4.416, 1.275, 12.181], [6.904, 2.813, 14.1], [0.007, 1.58, 15.348], [7.025, 3.908, 15.81]]}, "run_times": ["melt and quench of 2 cells with the learned potential PET-MAD, 64 runs (157 atoms): 2,213 to 6,063 s each on 4 vCPUs (AMD EPYC, Intel Xeon).", "r²SCAN relaxation, 122 runs (157 atoms): 121 to 1,077 s each on 16 vCPUs (AMD EPYC, Intel Xeon).", "HSE06 single point, 4 runs (157 atoms): 434 to 821 s each on 16 vCPUs (AMD EPYC, Intel Xeon)."]}